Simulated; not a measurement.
{"formula": "Na3CeSc2S6", "space_group": "C2/m", "property": "refractive index and optical absorption", "method": {"name": "r²SCAN by independent particles, moved to HSE06's gap, without excitons, local fields, phonons or spin–orbit coupling", "program": "dft", "known_error": "We have no test on magnets, and in our tests on 54 other crystals with direct gaps over 1.2 eV, it missed the refractive index measured below the gap by 3% on average."}, "notes": ["Spin–orbit coupling, which is left out, splits a partly filled f shell, and may change the gap and this spectrum markedly.", "The onsets share the error of HSE06's gap. We have no test on such magnets, and in our tests on 44 magnetic insulators of 3d metals HSE06 missed the measured gap by 0.7 eV on average.", "Coordinates of k are in the reciprocal axes of the conventional cell.", "The remaining notes are on the crystal's structure and ground state.", "r²SCAN leaves the 4f electron of trivalent Ce at the Fermi level, which can make an insulator a metal. A partly filled 4f shell has several states in r²SCAN, and a calculation can end in one that is up to 0.1 eV per atom above the lowest.", "Beside the open 4f shell of trivalent Ce, Eu or Yb, the gap in r²SCAN usually opens at the 4f levels, and was 4 to 8 times too narrow in our tests on five oxides.", "r²SCAN can choose the wrong magnetic order, or give one to a crystal that really has none."], "caution": "Some of these results are doubtful; see the notes after them.", "structure": {"cell": {"a": 6.757, "b": 11.711, "c": 6.971, "beta": 109.01}, "sites": [["Na", "2a", 0, 0, 0], ["Na", "4g", 0, 0.3359, 0], ["Ce", "2d", 0, 0.5, 0.5], ["Sc", "4h", 0, 0.1674, 0.5], ["S", "4i", 0.2191, 0, 0.7233], ["S", "8j", 0.2523, 0.3222, 0.7219]], "relaxed_in": "r²SCAN", "starting_structure": "a calculated one from the Alexandria database"}, "values": {"refractive_index_at_long_wavelengths": 2.12, "electronic_permittivity": 4.51, "refractive_index_at_589_nm": 2.2, "refractive_index_at_589_nm_by_polarisation": {"perpendicular to the ab plane": 2.1, "along b": 2.25, "along a": 2.25}, "birefringence_at_long_wavelengths": 0.125, "birefringence_at_589_nm": 0.151, "abbe_number": null, "onset_of_direct_absorption_at_1_per_μm_eV": 2.65, "onset_above_band_gap_eV": 0.05, "onset_of_direct_absorption_at_10_per_μm_eV": 5.26, "direct_absorption_at_589_nm_per_μm": 0, "efficiency_of_an_ideal_solar_cell_0.5_μm_thick_by_direct_absorption_percent": 8.1}, "ground_state": {"method": "r²SCAN", "program": "dft", "energy_above_hull_meV_per_atom": 24, "magnetic_order": "ferromagnetic", "kind_of_order_is_decided_in_this_method": false}, "notes_on_the_results": {"notes": ["Every transition is moved up by 2.19 eV, which makes the least direct gap 2.59 eV, as in HSE06. That is also its band gap.", "The transition across r²SCAN's least direct gap, at the zone-boundary point k = (0, 1, 0), is weak: its Kane energy 2|p|²/m is 0.01 eV, as a mean over polarisations. The first transition at that point whose mean Kane energy is 1 eV or more lies 2.67 eV higher.", "Some polarisation reaches 1 per μm at 2.62 eV, and at 2.80 eV all of them do, a spread of 0.18 eV. The first polarisation lies at 18° from a and the last nearly perpendicular to the ab plane, 65° apart.", "Up to 10 eV, the mean ε₂, smoothed by 0.1 eV, has peaks of 0.36 at 3.0 eV, 9.4 at 5.6 eV and 7.9 at 7.7 eV.", "The mean index rises by 0.0826 from 656 to 486 nm, for an Abbe number of 14.5, which doesn't count, since the crystal absorbs at or near those wavelengths.", "Sunlight (AM1.5G) offers 5.1 mA/cm² above the band gap of 2.59 eV, of which a film 500 nm thick on a mirror, with no reflection at its front, absorbs 3.9. With only the radiative loss of a perfect absorber with that gap, a film's efficiency would be 8.1%. That is as uncertain as the absorption near the edge.", "The shift exceeds the gap that it corrects, so the strength of the absorption near the edge is uncertain. Where that absorption is strong, the index is uncertain too, even at long wavelengths. In a magnet one shift for all transitions is crude, and those within an ion's own shell, which colour many such crystals, are missing. r²SCAN misplaces the f levels of Ce, so the transitions from or to them are unreliable.", "The remaining notes are on the crystal's structure and ground state.", "The magnetic order is undecided, since the lowest states are too close to rank with confidence."]}, "run_times": {"this_property": ["HSE06 single point with band energies (12 atoms, 3×3×3 k-mesh, bands at 5 k-points, spin-polarised): 3.2 min on 16 vCPUs (Intel Xeon).", "r²SCAN single point with independent-particle optics, 2 runs (12 atoms, 160 k-points, spin-polarised): 1.9 min (1 k-point for the optics, 38 empty bands) and 8.4 min (72 empty bands, k·p interpolation between the k-points) on 16 vCPUs (Intel Xeon).", "Together these used 3.6 vCPU-hours."]}}